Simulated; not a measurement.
{"material": "amorphous Co₄₀Fe₄₀B₂₀", "nominal_atomic_percent": {"B": 20, "Co": 40, "Fe": 40}, "how_its_cells_were_made": "The learned potential PET-OMat-S 1.0 cooled 4 melts of about 100 atoms (starting temperature 2600 to 2800 K) at 72 to 77 K/ps, with its pressure corrected to DFT's, to 45% of their starting temperature, and then to 300 K in a few ps. VASP, in r²SCAN at one k-point, with collinear spin from a ferromagnetic start, then relaxed each glass's atoms and volume at 0 K. So fast a quench leaves more disorder than a real glass has, and the composition may really crystallise or unmix.", "cell": "Number 2 of 4. One cell's values scatter about the glass's.", "atoms_in_the_cell": {"B": 20, "Co": 40, "Fe": 40}, "structure": {"method": "A learned potential's quench, relaxed in r²SCAN by VASP.", "cubic_cell_side_angstrom": 10.061, "positions_angstrom": {"B": [[2.08, 6.83, 5.48], [8.6, 7.43, 3.59], [0.49, 9.47, 2.0], [8.2, 7.91, 10.04], [5.64, 8.48, 5.43], [4.36, 6.82, 0.44], [0.61, 3.03, 6.08], [7.01, 4.79, 4.75], [10.05, 2.88, 9.22], [1.62, 2.09, 2.55], [4.69, 4.13, 6.88], [7.56, 2.35, 6.06], [5.36, 7.16, 1.98], [7.78, 7.22, 6.95], [8.72, 2.92, 2.99], [9.33, 1.8, 6.31], [5.17, 9.97, 6.14], [1.94, 4.73, 0.46], [1.21, 3.61, 7.71], [0.29, 9.74, 8.78]], "Co": [[1.99, 3.0, 9.56], [3.58, 5.76, 6.22], [3.22, 0.74, 6.43], [9.87, 9.92, 6.39], [0.57, 4.94, 9.13], [9.14, 5.94, 7.71], [3.7, 5.94, 2.15], [4.08, 9.55, 4.28], [7.38, 3.88, 1.69], [8.82, 3.67, 5.09], [9.8, 7.61, 1.84], [4.87, 4.25, 4.83], [6.83, 4.15, 6.59], [2.21, 0.21, 2.73], [6.46, 7.78, 3.81], [2.47, 3.79, 2.08], [3.22, 2.43, 3.96], [1.65, 8.99, 0.4], [9.87, 1.26, 2.52], [5.66, 4.33, 8.65], [8.5, 8.68, 8.15], [5.98, 5.48, 0.7], [4.09, 2.56, 8.34], [1.02, 5.64, 2.05], [3.94, 4.45, 0.21], [2.79, 0.69, 9.09], [1.81, 9.16, 7.67], [1.16, 1.59, 7.56], [6.12, 8.41, 7.48], [0.95, 5.08, 6.23], [6.14, 5.57, 3.2], [7.21, 1.32, 2.15], [9.17, 9.65, 0.47], [1.98, 8.83, 5.21], [7.96, 4.11, 9.36], [3.82, 8.51, 1.57], [4.9, 0.39, 0.38], [2.92, 4.7, 8.18], [9.05, 1.12, 8.39], [8.22, 9.33, 2.82]], "Fe": [[5.04, 0.4, 8.12], [7.33, 0.39, 6.76], [0.04, 3.54, 1.32], [7.14, 6.43, 8.82], [0.43, 6.57, 4.2], [5.8, 2.59, 0.37], [2.34, 6.7, 0.1], [0.08, 7.61, 6.41], [8.42, 2.05, 0.38], [5.27, 2.09, 6.0], [9.14, 3.5, 7.47], [1.97, 6.81, 7.72], [8.59, 1.14, 4.47], [7.06, 0.1, 9.53], [2.54, 5.19, 4.1], [8.41, 6.09, 5.33], [8.0, 8.57, 5.4], [2.03, 7.77, 2.84], [5.99, 9.26, 2.1], [7.45, 7.18, 1.72], [0.06, 9.12, 4.04], [8.96, 5.82, 0.51], [0.85, 1.18, 0.38], [0.19, 7.56, 9.25], [0.73, 3.56, 3.88], [5.96, 6.38, 6.01], [2.78, 3.22, 6.14], [5.93, 8.07, 10.02], [3.7, 8.51, 9.1], [3.33, 1.89, 1.12], [3.85, 8.21, 6.57], [6.71, 2.91, 3.98], [6.4, 0.29, 4.41], [8.73, 5.18, 3.03], [4.84, 1.21, 2.8], [6.81, 2.26, 8.18], [4.11, 7.15, 4.21], [4.61, 6.4, 8.4], [4.84, 3.72, 2.42], [1.25, 1.25, 4.87]]}}, "density": {"method": "The volume that VASP's r²SCAN gave after the learned potential's quench.", "known_error": "Against 31 measured amorphous metals it was 3% high on average, and its root-mean-square error in a change was 9%.", "g_per_cm3": 7.84}}